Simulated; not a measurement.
{"formula": "Ca3Cu2Zn2As4", "space_group": "P-3m1", "property": "point defect", "of": {"defect": "Dy on Ca's site", "site": ["Ca", "1a", 0, 0, 0]}, "method": {"name": "r²SCAN supercell at one k-point, searched from several starting structures in PBEsol, corrected for its size, and set against HSE06's band edges, with the 4f electrons of Dy held in the core, as many as Dy³⁺ has", "program": "VASP 6.6.1, with our DFT code for the band edges and the permittivity, and pydefect 0.10.1 for the correction", "known_error": "This sort of defect wasn't checked systematically, but donors' levels deeper than 0.1 eV were 0.4 eV from measured ones on average, and anion vacancies' 0.6 eV; any level at which the 4f shell of Dy gains or loses an electron is missing, and so is any charge that needs one; formation energies were 0.5 eV off for Schottky and Frenkel pairs, nearly all in halides, and a like calculation of neutral oxygen vacancies was 0.8 eV off."}, "caution": "Some of these results are doubtful; see the notes after them.", "values": {"host_band_gap_eV": 0.67, "stable_charges": [1, 0], "transition_levels": [{"charges": "+1/0", "above_valence_band_eV": 0.61, "below_conduction_band_eV": 0.06, "kind": "probably a shallow donor"}], "formation_energy_with_fermi_level_at_valence_band_top_eV": {"+1": 0.71, "0": 1.31}, "formation_energy_with_fermi_level_in_mid_gap_eV": 1.04, "growth_for_these_energies": {"favours_the_defect": "most", "chemical_potentials_from_elements_at_0_K_eV": {"Dy": -3.5, "Ca": -2.7}, "in_equilibrium_with": ["elemental Cu", "solid Ca₂CuZn₂As₃ (structure by analogy)", "solid DyAs from the Materials Project"]}, "unpaired_electrons_outside_4f_shells": {"+1": 0, "0": 1}}, "structure": {"cell": {"a": 4.155, "c": 14.911}, "sites": [["Ca", "1a", 0, 0, 0], ["Ca", "2c", 0, 0, 0.2661], ["Cu", "2d", "1/3", "2/3", 0.1347], ["Zn", "2d", "1/3", "2/3", 0.5616], ["As", "2d", "1/3", "2/3", 0.3876], ["As", "2d", "1/3", "2/3", 0.8669]], "relaxed_in": "r²SCAN", "starting_structure": "a calculated one from the Open Quantum Materials Database"}, "ground_state": {"method": "r²SCAN", "program": "our DFT code", "energy_above_hull_meV_per_atom": 0, "magnetic_order": "none"}, "notes_on_the_results": {"notes": ["Charges from +1 to −3 were calculated, in a supercell of 77 atoms whose images lie 11.0 Å apart. There, at one mean-value k-point, away from Γ, VASP relaxed 19 defect structures with PBEsol, and then, with r²SCAN, the best at each charge that the defect held. A relaxation stops, often at its first step in the second functional, once it is predicted to gain under 4 meV more in the first or 8 meV in the second, and that gain is counted. One that runs out of steps may have up to 50 meV left. The size correction (after Kumagai and Oba) uses a static permittivity of 17 to 21 by axis, from our DFT code's perturbation theory with r²SCAN. That functional gives this crystal a direct gap of only 0.21 eV, so the permittivity is a rough one, from a coarse k-mesh that avoids the points of high symmetry. Of two sites it is on the one that is lowest at a charge of +1, by 0.09 eV in PBEsol. Its other charges were started only there, and on another site its levels may differ.", "Aligned by the mean electrostatic potential, HSE06's valence-band top lies 0.24 eV below r²SCAN's, and its conduction-band bottom 0.21 eV above r²SCAN's, whose gap is 0.21 eV with the supercell's settings. Unless it is said below, a deep level stays put while those edges move, so its depth changes by that edge's shift.", "At a charge of 0 the electron has a wide orbital made of the band's own states, so that electron's energy is counted from the conduction-band bottom, and moves with it from r²SCAN to HSE06.", "At a charge of +1, it has 6 As at 3.05 Å and 6 Cu at 3.10 Å, where Ca had 6 As at 3.11 Å and 6 Cu at 3.13 Å. At a charge of 0, with one unpaired electron and 34% of the atoms' spin on one Dy, it has 6 As at 3.05 to 3.08 Å and 6 Cu at 3.08 to 3.11 Å, where Ca had 6 As at 3.11 Å and 6 Cu at 3.13 Å.", "The 4f electrons of Dy are held in the core, so any band edge, level or trapping that they would bring is left out. At a charge of −1 the extra electrons spread widely from each of the search's usual starting structures that settled in PBEsol, whose conduction band lies too low. A DX centre isn't ruled out.", "These further numbers aren't settled. A state at a charge of −1 isn't counted, since a carrier is too loosely held for this method to be trusted on its energy. If it is counted, then by r²SCAN's own states, at +1, 0, −1, −2 and −3, (0/−1) lies 0.03 eV below the conduction-band bottom. A carrier in a wide orbital is counted from its band edge there, and moves with it from r²SCAN to HSE06. The energy of so spread an electron depends on the cell. At its one k-point, the perfect crystal's lowest empty level lies 0.26 eV above the conduction-band bottom.", "With the Fermi level at the valence-band top, the formation energy is 3.28 eV at a charge of −2 and 4.54 eV at −3. By these runs those charges are never stable, and in a larger cell the defect may not keep them.", "The level (+1/0) is probably shallow, since nearly all of its depth is the correction for the cell's size. Only the nearest neighbours are listed, so longer bonds may be left out.", "The remaining notes are on the crystal's structure and ground state.", "In r²SCAN, a gap as narrow as this crystal's is often half the real one, or less."]}, "run_times": {"this_property": ["Our DFT code, r²SCAN single point (11 atoms, 72 k-points): 8 s on 4 vCPUs (AMD EPYC).", "Our DFT code, HSE06 single point with band energies, 3 runs (11 atoms, 98 k-points): from 69 s (bands at 1 k-point) to 2.2 min (bands at 4 k-points) on 16 vCPUs (AMD EPYC), summing to 4.7 min.", "Our DFT code, r²SCAN single point with band energies (11 atoms, 98 k-points, bands at 4 k-points): 7 s on 4 vCPUs (AMD EPYC).", "Our DFT code, r²SCAN DFPT permittivity and Born charges with their ground state (11 atoms, 54 k-points): 3.0 min on 16 vCPUs (AMD EPYC).", "Our DFT code, r²SCAN DFPT Γ-point phonons with their ground state (11 atoms, 54 k-points): 8.1 min on 16 vCPUs (AMD EPYC).", "pydefect, finite-size charge corrections, 22 runs: 2 to 4 s each on 4 vCPUs (AMD EPYC), summing to 57 s.", "Its runs, timed or not, include those on the perfect crystal, and any on an element, but not those behind its hull of competing phases."]}}